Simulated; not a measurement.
{"formula": "BaMg2O3", "space_group": "Immm", "property": "band gap under pressure", "method": {"name": "r²SCAN, from cells of slightly less and more volume with the shape and atoms relaxed, at 0 K", "program": "dft", "known_error": "In our tests of r²SCAN on nine mostly stiff crystals without moments, the gap's dE/d ln V was on average 1.0 eV from the measured one and its dE/dP 7 meV per GPa, though a soft crystal's error per GPa can be many times that."}, "notes": ["The remaining notes are on the crystal's structure and ground state.", "The gap in r²SCAN is typically 20 to 30% too narrow, by our tests."], "caution": "Some of these results are doubtful; see the notes after them.", "structure": {"cell": {"a": 3.593, "b": 4.175, "c": 10.579}, "sites": [["Ba", "2a", 0, 0, 0], ["Mg", "4i", 0, 0, 0.3089], ["O", "2c", 0.5, 0.5, 0], ["O", "4j", 0.5, 0, 0.2163]], "relaxed_in": "r²SCAN", "starting_structure": "a calculated one from the Open Quantum Materials Database"}, "values": {"gap_slope_with_pressure_meV_per_GPa": -0.7, "gap_slope_with_log_volume_eV": 0.08, "least_direct_gap_slope_with_log_volume_eV": -3.48, "hydrostatic_bulk_modulus_GPa": 116}, "ground_state": {"method": "r²SCAN", "program": "dft", "energy_above_hull_meV_per_atom": 46, "band_gap_eV": 3.75, "magnetic_order": "none"}, "notes_on_the_results": {"notes": ["With 2% less and more volume (steps of 0.02 in ln V), and the shape and atoms relaxed, the pressure changes by +2.43 and −2.22 GPa, which is a bulk modulus of 116 GPa. Each 1% of volume changes a by 0.34%, b by 0.27% and c by 0.38%.", "The r²SCAN gap changes by −2 meV when squeezed and by +1 meV when stretched, so dE/d ln V is 0.08 eV and dE/dP is −0.7 meV per GPa.", "The least direct gap changes by +68 meV when squeezed and by −72 meV when stretched, so its dE/d ln V is −3.48 eV and its dE/dP is 29.9 meV per GPa.", "A slope of under 1 eV in the volume is within the method's error, so even its sign is unsure."]}, "run_times": {"this_property": ["r²SCAN relaxation in a fixed cell, 6 runs (6 atoms, 480 k-points): from 7 s (1 step) to 11 s (4 steps) on 4 vCPUs (AMD EPYC), summing to 57 s.", "r²SCAN single point with band energies, 3 runs (6 atoms, bands at 62 k-points): from 5 s (120 k-points) to 6 s (128 k-points) on 4 vCPUs (AMD EPYC), summing to 17 s.", "Together these used 4.9 vCPU-minutes."]}}